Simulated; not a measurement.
{"formula": "BaUNi2As2", "space_group": "P-3m1", "property": "band gap", "method": {"name": "HSE06, without phonons or spin–orbit coupling", "program": "dft", "known_error": "In our tests HSE06 closed several narrow gaps, of up to 0.3 eV, and an optical one of 0.75 eV. A zero can also be false where the real crystal has a lower symmetry."}, "notes": ["The remaining notes are on the crystal's structure and ground state.", "A partly filled 5f shell has several states in r²SCAN, and a calculation can end in one that is up to 0.1 eV per atom above the lowest, with another gap and another ranking of the magnetic orders. In our tests, r²SCAN's volumes for metals with moments on uranium ran from 4% too small to 7% too large.", "DFT can miss strong correlation in the 5f bands of uranium, so the real states at the Fermi level may be quite different.", "r²SCAN can give a metal moments that are too large, or that the real one lacks, and can choose the wrong order."], "caution": "Some of these results are doubtful; see the notes after them.", "values": {"band_gap_eV": 0.0}, "structure": {"cell": {"a": 4.12, "c": 8.544}, "sites": [["Ba", "1a", 0, 0, 0], ["U", "1b", 0, 0, 0.5], ["Ni", "2d", "1/3", "2/3", 0.3123], ["As", "2d", "1/3", "2/3", 0.7264]], "relaxed_in": "r²SCAN", "starting_structure": "a calculated one from the Alexandria database"}, "ground_state": {"method": "r²SCAN", "program": "dft", "energy_above_hull_meV_per_atom": 0, "band_gap_eV": 0.0, "band_gap_with_spin_orbit_eV": 0.0, "magnetic_order": "ferromagnetic", "kind_of_order_is_decided_in_this_method": false}, "notes_on_the_results": {"notes": ["Neither spin has a gap at the Fermi level in HSE06.", "HSE06's state is the lower of two that were found with the d or f orbitals filled differently, by 10 meV per atom.", "The remaining notes are on the crystal's structure and ground state.", "The ground state's moments on uranium are the spins alone, without the orbital moments that spin–orbit coupling brings. The real moments on uranium, and their order, may be quite different, and in many such metals they vanish.", "The magnetic order is undecided, since an order that lay near or below parallel spins in rougher runs has no final run on this structure."]}, "run_times": {"this_property": ["HSE06 single point with band energies, 2 runs (6 atoms, 144 k-points, bands at 7 k-points, spin-polarised): 8.7 to 12 min each on 16 vCPUs (Intel Xeon).", "PBEsol+U single point, 3 runs (6 atoms, 24 k-points, spin-polarised): 12 to 68 s each on 4 vCPUs (Intel Xeon), summing to 95 s.", "PBEsol+U search for the lowest filling of the orbitals (6 atoms, 24 k-points, spin-polarised, light settings): 75 s on 4 vCPUs (Intel Xeon).", "HSE06 single point with band energies, with its SCF unconverged, 4 runs (6 atoms, 144 k-points, bands at 7 k-points, spin-polarised): 3.2 to 5.5 min each on 16 vCPUs (Intel Xeon), summing to 17 min.", "Together these used 10 vCPU-hours."]}}